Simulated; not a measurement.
{"formula": "Rb3BiF7", "space_group": "Cm", "property": "refractive index and optical absorption", "method": {"name": "r²SCAN by independent particles, moved to HSE06's gap, without excitons, local fields, phonons or spin–orbit coupling", "program": "dft", "known_error": "We have no test on magnets, and in our tests on 54 other crystals with direct gaps over 1.2 eV, it missed the refractive index measured below the gap by 3% on average."}, "notes": ["The onsets share the error of HSE06's gap. We have no test on such magnets, and in our tests on 44 magnetic insulators of 3d metals HSE06 missed the measured gap by 0.7 eV on average.", "The remaining notes are on the crystal's structure and ground state.", "r²SCAN can choose the wrong magnetic order, or give one to a crystal that really has none."], "caution": "Some of these results are doubtful; see the notes after them.", "values": {"refractive_index_at_long_wavelengths": 1.58, "electronic_permittivity": 2.49, "refractive_index_at_589_nm": 1.51, "refractive_index_at_589_nm_by_polarisation": {"nearly perpendicular to the ab plane": 1.49, "along b": 1.51, "at 9° from a": 1.52}, "birefringence_at_long_wavelengths": 0.068, "birefringence_at_589_nm": 0.023, "abbe_number": null, "onset_of_direct_absorption_at_1_per_μm_eV": 1.5, "onset_above_band_gap_eV": 0.09, "onset_of_direct_absorption_at_10_per_μm_eV": 1.5, "direct_absorption_at_589_nm_per_μm": 0, "efficiency_of_an_ideal_solar_cell_0.5_μm_thick_by_direct_absorption_percent": 4.5}, "structure": {"cell": {"a": 9.292, "b": 8.77, "c": 7.034, "beta": 128.25}, "sites": [["Rb", "2a", 0, 0, 0], ["Rb", "4b", 0.0072, 0.2675, 0.5673], ["Bi", "2a", 0.5493, 0, 0.116], ["F", "2a", 0.3722, 0, 0.219], ["F", "2a", 0.6937, 0, 0.964], ["F", "2a", 0.8274, 0, 0.4901], ["F", "4b", 0.1156, 0.2658, 0.2656], ["F", "4b", 0.3629, 0.154, 0.8165]], "relaxed_in": "r²SCAN", "starting_structure": "a calculated one from the Alexandria database"}, "ground_state": {"method": "r²SCAN", "program": "dft", "energy_above_hull_meV_per_atom": 43, "magnetic_order": "antiferromagnetic"}, "notes_on_the_results": {"notes": ["Every transition is moved up by 0.87 eV, which makes the least direct gap 1.50 eV, as in HSE06. The band gap in HSE06 is 1.41 eV, and without phonons nothing is absorbed between the two.", "The transition across r²SCAN's least direct gap is weak: its Kane energy 2|p|²/m is 0.05 eV, as a mean over polarisations. No transition at that point up to 3.0 eV higher has a mean Kane energy of 1 eV.", "Up to 9 eV, the mean ε₂, smoothed by 0.1 eV, has 6 peaks, of which the lowest in energy and the most prominent are 1.4 at 1.5 eV, 0.79 at 4.5 eV, 3.8 at 5.8 eV and 0.77 at 8.1 eV.", "The mean index rises by 0.0960 from 656 to 486 nm, for an Abbe number of 5.3, which doesn't count, since the crystal absorbs at or near those wavelengths.", "The mean indices, the absorption, its onsets and the efficiency are from n and k averaged over the three principal polarisations, whose permittivities are the eigenvalues of the complex tensor. The electronic permittivity is the mean of those eigenvalues in the static limit, and so needn't be the mean index squared.", "Sunlight (AM1.5G) offers 32.5 mA/cm² above the band gap of 1.41 eV, of which a film 500 nm thick on a mirror, with no reflection at its front, absorbs 4.6 by direct transitions. With only the radiative loss of a perfect absorber with that gap, a film's efficiency would be 4.5%. That is as uncertain as the absorption near the edge.", "At photon energies where a polarisation has a negative ε₁ and an ε₂ under 0.05, it reflects light and hardly absorbs it, so its k counts as zero in the absorption, the onsets and the efficiency.", "The shift exceeds the gap that it corrects, so the strength of the absorption near the edge is uncertain. Where that absorption is strong, the index is uncertain too, even at long wavelengths. In a magnet one shift for all transitions is crude, and those within an ion's own shell, which colour many such crystals, are missing. If p, d or f levels of Bi form a band edge, spin–orbit coupling mixes them, which can brighten a weak or forbidden transition, though not one that parity forbids.", "The remaining notes are on the crystal's structure and ground state.", "Each spin is spread over several atoms or lies between them. The spin density's absolute value adds up to 1.09 μB per formula unit, and the moments within atomic spheres, without their signs, to 0.87. The state that counts as parallel spins has a net moment of 1.00 μB per formula unit.", "Where a spin is spread over several atoms, as here, the gap in r²SCAN was typically about half of HSE06's in our tests.", "By the formula's charges, its Bi has a partly filled s shell, so in the real crystal those ions may split into two valences, and have no moments. In our tests the lowest forms of BaBiO₃, SrBiO₃ and BiO₂ had two Bi sites and no moments."]}, "run_times": {"this_property": ["HSE06 single point with band energies (22 atoms, 20 k-points, bands at 7 k-points, spin-polarised): 4.2 min on 16 vCPUs (Intel Xeon).", "r²SCAN single point with independent-particle optics, 2 runs (22 atoms, 90 k-points, spin-polarised): 3.9 min (1 k-point for the optics, 31 empty bands) and 2.3 h (86 empty bands, k·p interpolation between the k-points) on 4 vCPUs (Intel Xeon).", "Together these used 11 vCPU-hours."]}}